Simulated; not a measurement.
{"series": "Crystals in I4/mmm with 1 Ca, 2 Zn and 2 X in the primitive cell: Hall coefficients", "what_changes": "the element X, and at times its site or the structure's type", "about": "These values are gathered from the members' own records, and the series may have further members that aren't given here. A pair of members is compared in the methods that have both. The methods disagree on it if two put it in opposite orders, each by more than any stated margin, and it's otherwise too close to tell if one is within that margin. Signs are counted likewise. A percentage is null where the mean size is within the margin. Agreement between methods doesn't show that they're right.", "quantities": [{"quantity": "the mean weak-field Hall coefficient at 295 K, for equal mean free paths, in 1e-10 m³/C", "methods_and_checks": ["Plane-wave PAW DFT, on perfect crystals at zero pressure, some of which may really be disordered, or stable only at another pressure or temperature. The main method is r²SCAN. Every method takes the main one's 0 K lattice. The transport is semiclassical, and the scattering isn't calculated: all states are assumed to have equal paths. The mean is a third of the Hall tensor's trace, and is negative for electrons. Our Hall coefficients missed their lab check, which was fixed beforehand for equal paths. In 15 nonmagnetic compounds at room temperature, two of them silicides and none an aluminide, the main method's differed from the measured ones by a median 59%, with one sign wrong, and 5 of 14 elements' signs were wrong too. For equal times the compounds' differed by 57%, with no sign wrong. With the phonons' own scattering they differed by 39%, with no sign wrong, in the 14 that gave a value. Most of the measurements are of films or were read off figures, and three doubtful ones were left out. Other studies of three of our worst misses, which we looked for only afterwards, differ from those used by up to tenfold and lie nearer to ours, so these figures may overstate our errors up to twofold."], "members": [{"member": "CaZn2Al2 (I4/mmm)", "note": "In HSE06 the program warned of a possible lower state, with a gap or unpaired spins, though true metals can get that warning too. None was searched for.", "r²SCAN": 1.61, "PBEsol": 1.55, "LAK": 1.6, "HSE06": 1.58}, {"member": "CaZn2Si2 (I4/mmm)", "note": "For a field along at least one axis, the Hall coefficient's sign depends on the scattering. In r²SCAN its bands' parts of the mean Hall coefficient for equal paths nearly cancel, so unequal scattering could change even its sign.", "r²SCAN": 2.5, "PBEsol": 0.29, "LAK": 3.49, "HSE06": 1.54}, {"member": "CaZn2Ge2 (I4/mmm)", "note": "For a field along at least one axis, the Hall coefficient's sign depends on the scattering. In r²SCAN its bands' parts of the mean Hall coefficient for equal paths nearly cancel, so unequal scattering could change even its sign.", "r²SCAN": 1.08, "PBEsol": -0.539, "LAK": 0.85, "HSE06": 0.266, "r²SCAN with spin–orbit coupling": 1.07}], "agreement": {"margin": 0.05, "all methods": {"on_each_member's_sign": {"agree": 2, "disagree": 1}, "on_each_pair's_order": {"agree": 2, "disagree": 1}}, "PBEsol against r²SCAN": {"on_each_member's_sign": {"agree": 2, "disagree": 1}, "on_each_pair's_order": {"agree": 2, "disagree": 1}, "mean_difference": -1.3, "mean_absolute_difference_as_percent_of_the_mean_size": 74.9, "mean_absolute_difference_in_changes_between_members_as_percent_of_their_mean_size": 151.4}, "LAK against r²SCAN": {"on_each_member's_sign": {"agree": 3, "disagree": 0}, "on_each_pair's_order": {"agree": 3, "disagree": 0}, "mean_difference": 0.25, "mean_absolute_difference_as_percent_of_the_mean_size": 23.7, "mean_absolute_difference_in_changes_between_members_as_percent_of_their_mean_size": 85.9}, "HSE06 against r²SCAN": {"on_each_member's_sign": {"agree": 3, "disagree": 0}, "on_each_pair's_order": {"agree": 2, "disagree": 0, "too_close_to_tell": 1}, "mean_difference": -0.601, "mean_absolute_difference_as_percent_of_the_mean_size": 34.8, "mean_absolute_difference_in_changes_between_members_as_percent_of_their_mean_size": 65.5}}}, {"quantity": "the mean weak-field Hall coefficient at 295 K, for equal relaxation times, in 1e-10 m³/C", "methods_and_checks": ["Plane-wave PAW DFT, on perfect crystals at zero pressure, some of which may really be disordered, or stable only at another pressure or temperature. The main method is r²SCAN. Every method takes the main one's 0 K lattice. The transport is semiclassical, and the scattering isn't calculated: all states are assumed to have equal times. The mean is a third of the Hall tensor's trace, and is negative for electrons. Our Hall coefficients missed their lab check, which was fixed beforehand for equal paths. In 15 nonmagnetic compounds at room temperature, two of them silicides and none an aluminide, the main method's differed from the measured ones by a median 59%, with one sign wrong, and 5 of 14 elements' signs were wrong too. For equal times the compounds' differed by 57%, with no sign wrong. With the phonons' own scattering they differed by 39%, with no sign wrong, in the 14 that gave a value. Most of the measurements are of films or were read off figures, and three doubtful ones were left out. Other studies of three of our worst misses, which we looked for only afterwards, differ from those used by up to tenfold and lie nearer to ours, so these figures may overstate our errors up to twofold."], "members": [{"member": "CaZn2Al2 (I4/mmm)", "note": "In HSE06 the program warned of a possible lower state, with a gap or unpaired spins, though true metals can get that warning too. None was searched for.", "r²SCAN": 0.768, "PBEsol": 0.737, "LAK": 0.775, "HSE06": 0.748}, {"member": "CaZn2Si2 (I4/mmm)", "note": "For a field along at least one axis, the Hall coefficient's sign depends on the scattering. In r²SCAN its bands' parts of the mean Hall coefficient for equal paths nearly cancel, so unequal scattering could change even its sign.", "r²SCAN": 4.08, "PBEsol": 2.48, "LAK": 5.59, "HSE06": 4.75}, {"member": "CaZn2Ge2 (I4/mmm)", "note": "For a field along at least one axis, the Hall coefficient's sign depends on the scattering. In r²SCAN its bands' parts of the mean Hall coefficient for equal paths nearly cancel, so unequal scattering could change even its sign.", "r²SCAN": 5.0, "PBEsol": 3.1, "LAK": 4.98, "HSE06": 4.63, "r²SCAN with spin–orbit coupling": 4.94}], "agreement": {"margin": 0.05, "all methods": {"on_each_member's_sign": {"agree": 3, "disagree": 0}, "on_each_pair's_order": {"agree": 2, "disagree": 1}}, "PBEsol against r²SCAN": {"on_each_member's_sign": {"agree": 3, "disagree": 0}, "on_each_pair's_order": {"agree": 3, "disagree": 0}, "mean_difference": -1.18, "mean_absolute_difference_as_percent_of_the_mean_size": 35.9, "mean_absolute_difference_in_changes_between_members_as_percent_of_their_mean_size": 44.2}, "LAK against r²SCAN": {"on_each_member's_sign": {"agree": 3, "disagree": 0}, "on_each_pair's_order": {"agree": 2, "disagree": 1}, "mean_difference": 0.499, "mean_absolute_difference_as_percent_of_the_mean_size": 15.6, "mean_absolute_difference_in_changes_between_members_as_percent_of_their_mean_size": 36.2}, "HSE06 against r²SCAN": {"on_each_member's_sign": {"agree": 3, "disagree": 0}, "on_each_pair's_order": {"agree": 2, "disagree": 1}, "mean_difference": 0.0933, "mean_absolute_difference_as_percent_of_the_mean_size": 10.8, "mean_absolute_difference_in_changes_between_members_as_percent_of_their_mean_size": 24.6}}}, {"quantity": "the transverse magnetoresistance at 295 K, in 10 T and for a path of 10 nm, in %", "methods_and_checks": ["Plane-wave PAW DFT, on perfect crystals at zero pressure, some of which may really be disordered, or stable only at another pressure or temperature. The main method is r²SCAN. Every method takes the main one's 0 K lattice. The transport is semiclassical, and the scattering isn't calculated: all states are assumed to have equal paths. It's a mean over three axes at right angles, and has no lab check."], "members": [{"member": "CaZn2Al2 (I4/mmm)", "note": "In HSE06 the program warned of a possible lower state, with a gap or unpaired spins, though true metals can get that warning too. None was searched for.", "r²SCAN": 1.2, "PBEsol": 1.4, "LAK": 1.2, "HSE06": 1.3}, {"member": "CaZn2Si2 (I4/mmm)", "r²SCAN": 3.1, "PBEsol": 3.1, "LAK": 3.1, "HSE06": 3.3}, {"member": "CaZn2Ge2 (I4/mmm)", "r²SCAN": 3.0, "PBEsol": 2.9, "LAK": 3.2, "HSE06": 2.9, "r²SCAN with spin–orbit coupling": 2.9}], "agreement": {"margin": 0.01, "all methods": {"on_each_member's_sign": {"agree": 3, "disagree": 0}, "on_each_pair's_order": {"agree": 2, "disagree": 1}}, "PBEsol against r²SCAN": {"on_each_member's_sign": {"agree": 3, "disagree": 0}, "on_each_pair's_order": {"agree": 3, "disagree": 0}, "mean_difference": 0.0333, "mean_absolute_difference_as_percent_of_the_mean_size": 4.1, "mean_absolute_difference_in_changes_between_members_as_percent_of_their_mean_size": 15.8}, "LAK against r²SCAN": {"on_each_member's_sign": {"agree": 3, "disagree": 0}, "on_each_pair's_order": {"agree": 2, "disagree": 1}, "mean_difference": 0.0667, "mean_absolute_difference_as_percent_of_the_mean_size": 2.7, "mean_absolute_difference_in_changes_between_members_as_percent_of_their_mean_size": 10.5}, "HSE06 against r²SCAN": {"on_each_member's_sign": {"agree": 3, "disagree": 0}, "on_each_pair's_order": {"agree": 3, "disagree": 0}, "mean_difference": 0.0667, "mean_absolute_difference_as_percent_of_the_mean_size": 5.5, "mean_absolute_difference_in_changes_between_members_as_percent_of_their_mean_size": 15.8}}}]}